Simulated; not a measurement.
{"formula": "Rb2YScTe4", "space_group": "P2/m", "property": "point defect", "of": {"defect": "Y on Rb's site", "site": ["Rb", "1e", 0.5, 0.5, 0]}, "method": {"name": "r²SCAN+rVV10 supercell at one k-point, searched from several starting structures in PBEsol, corrected for its size, and set against HSE06's band edges", "program": "VASP 6.6.1, with our DFT code for the band edges and the permittivity, and pydefect 0.10.1 for the correction"}, "notes": ["Charges from +2 to −2 were calculated, in a supercell of 48 atoms whose images lie 9.8 Å apart. There, at one mean-value k-point, away from Γ, VASP relaxed 21 defect structures with PBEsol, and then, with r²SCAN+rVV10, the best at each charge that the defect held. A relaxation stops, often at its first step in the second functional, once it is predicted to gain under 4 meV more in the first or 8 meV in the second, and that gain is counted. One that runs out of steps may have up to 50 meV left. The size correction (after Kumagai and Oba) uses a static permittivity of 7.7 to 15.2 by axis. Of two sites it is on the one that is lowest at a charge of +2, by 0.19 eV in PBEsol. Its other charges were started only there, and on another site its levels may differ.", "The remaining notes are on the crystal's structure and ground state.", "The gap in r²SCAN+rVV10 is typically 20 to 30% too narrow, by our tests.", "With spin–orbit coupling a gap in r²SCAN+rVV10 is usually too narrow, so it needn't be nearer the real one than the gap without."], "caution": "Some of these results are doubtful; see the notes after them.", "values": {"host_band_gap_eV": 1.76, "stable_charges": [2, 1, 0], "transition_levels": [{"charges": "+2/+1", "above_valence_band_eV": 1.14, "below_conduction_band_eV": 0.62}, {"charges": "+1/0", "above_valence_band_eV": 1.73, "below_conduction_band_eV": 0.03, "kind": "probably a shallow donor"}], "formation_energy_with_fermi_level_at_valence_band_top_eV": {"+2": -0.68, "+1": 0.47, "0": 2.19}, "formation_energy_with_fermi_level_in_mid_gap_eV": 1.09, "growth_for_these_energies": {"favours_the_defect": "most", "chemical_potentials_from_elements_at_0_K_eV": {"Y": -0.87, "Rb": -0.58}, "in_equilibrium_with": ["the phases into which the crystal would decompose, in its place", "solid RbScTe₂ (structure by analogy)", "solid RbYTe₂ (structure by analogy)", "solid ScTe from the Materials Project"]}, "opposite_growth": {"chemical_potentials_from_elements_at_0_K_eV": {"Y": -4.34, "Rb": -1.83}, "in_equilibrium_with": ["the phases into which the crystal would decompose, in its place", "solid RbYTe₂ (structure by analogy)", "solid Rb₂Te₂ from the Materials Project"], "adds_to_formation_energy_eV": 2.21}, "unpaired_electrons": {"+2": 0, "+1": 1, "0": 2}, "capture_of_a_carrier": {"charge_before": 1, "captures": "hole", "zero_phonon_line_eV": 1.14, "relaxation_energy_eV": 0.18, "mean_phonon_energy_meV": null, "huang_rhys_factor": null, "classical_barrier_to_nonradiative_capture_eV": null, "emission_peak_if_radiative_eV": 0.96, "emission_width_at_300_K_eV": 0.23}}, "structure": {"cell": {"a": 7.622, "b": 4.396, "c": 8.789, "beta": 106.77}, "sites": [["Rb", "1a", 0, 0, 0], ["Rb", "1e", 0.5, 0.5, 0], ["Y", "1f", 0, 0.5, 0.5], ["Sc", "1g", 0.5, 0, 0.5], ["Te", "2m", 0.2433, 0, 0.6993], ["Te", "2n", 0.2786, 0.5, 0.306]], "relaxed_in": "r²SCAN+rVV10", "starting_structure": "a calculated one from the Alexandria database"}, "ground_state": {"method": "r²SCAN+rVV10", "program": "our DFT code", "energy_above_hull_meV_per_atom": 8, "magnetic_order": "none"}, "notes_on_the_results": {"notes": ["Aligned by the mean electrostatic potential, HSE06's valence-band top lies 0.20 eV below r²SCAN+rVV10's, and its conduction-band bottom 0.25 eV above r²SCAN+rVV10's, whose gap is 1.31 eV with the supercell's settings. These values leave out spin–orbit coupling, which narrows the ground state's gap by 0.29 eV. Unless it is said below, a deep level stays put while those edges move, so its depth changes by that edge's shift.", "At a charge of 0 the electron has a wide orbital made of the band's own states, so that electron's energy is counted from the conduction-band bottom, and moves with it from r²SCAN to HSE06.", "At a charge of +2, it has 6 Te at 3.22 to 3.35 Å, where Rb had 6 Te at 3.56 Å. At a charge of +1, with one unpaired electron and 48% of the atoms' spin on one Y, it has 6 Te at 3.25 to 3.37 Å, where Rb had 6 Te at 3.56 Å. At a charge of 0, with two unpaired electrons, it has 6 Te at 3.29 to 3.37 Å, where Rb had 6 Te at 3.56 Å.", "These energies put the crystal 8 meV per atom above its competing phases of other formulas, which is within the functional's error, so it is taken as level with them, which narrows the chemical potentials' range or fixes them.", "At a charge of +1 the defect can capture a hole from the valence-band top, which frees 1.14 eV. The atoms then move, by 1.6 amu^½ Å in mass-weighted distance, and give 0.18 eV to phonons, so the emission peaks at 0.96 eV. Of that relaxation, 0.12 eV is the correction for the cell's size, mostly for the ions' polarisation beyond it. The motion and its forces are only those within the cell. They relax too little within the cell for the phonons' energy to be told from noise, but by a classical estimate the band is 0.23 eV wide at half its height at 300 K. As it came, that energy is 20 meV, for a Huang–Rhys factor of 9.3, which is only for information. The two states' parabolas cross 1.2 eV up, which is the classical barrier to capture without light. Any error in HSE06's gap passes into these energies. With so little relaxation the barrier can't be told from noise either. In our tests in GaN, this method's emission peaks were 0.15 to 0.9 eV too low.", "These numbers aren't settled, and are only for information. With the Fermi level at the valence-band top, the formation energy came out at 4.19 eV at a charge of −1 and 6.27 eV at −2.", "With the Fermi level less than 0.34 eV above the valence-band top its energy is below zero, so it would form until it had pushed the Fermi level back.", "The level (+1/0) is probably shallow, since nearly all of its depth is the correction for the cell's size. Each charge's spin was chosen at a k-point that splits degenerate levels, and in PBEsol unless another came close there, so a higher one may be the true one. Only the nearest neighbours are listed, so longer bonds may be left out. Where Y has a partly filled d shell, its levels are less sure, since r²SCAN misplaces such a shell."], "on_the_method": {"known_error": "This sort of defect wasn't checked systematically, but donors' levels deeper than 0.1 eV were 0.4 eV from measured ones on average, and anion vacancies' 0.6 eV; formation energies were 0.5 eV off for Schottky and Frenkel pairs, nearly all in halides, and a like calculation of neutral oxygen vacancies was 0.8 eV off."}}, "run_times": {"this_property": ["Our DFT code, r²SCAN single point, 2 runs (8 atoms): 12 s (36 k-points) and 16 s (140 k-points) on 4 vCPUs (Intel Xeon).", "Our DFT code, r²SCAN single point with band energies (8 atoms, 36 k-points, bands at 96 k-points): 5 s on 16 vCPUs (AMD EPYC).", "Our DFT code, r²SCAN single point with band energies, 2 runs (8 atoms): 12 s (36 k-points, bands at 21 k-points) and 15 s (72 k-points, bands at 4 k-points) on 4 vCPUs (Intel Xeon).", "Our DFT code, HSE06 single point with band energies (8 atoms, 48 k-points, bands at 2 k-points): 2.4 min on 16 vCPUs (Intel Xeon).", "Our DFT code, r²SCAN DFPT Γ-point phonons, permittivity and Born charges with their ground state (8 atoms, 80 k-points, further k-points of its own for the field's response): 43 s on 16 vCPUs (AMD EPYC).", "pydefect, finite-size charge corrections, 27 runs: 2 to 8 s each on 4 vCPUs (AMD EPYC), summing to 1.8 min.", "Its runs, timed or not, include those on the perfect crystal, and any on an element, but not those behind its hull of competing phases."]}}